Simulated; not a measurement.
{"formula": "Li7CmO6", "space_group": "P1", "property": "band gap", "method": {"name": "HSE06, without phonons or spin–orbit coupling, but for the values that name the coupling", "program": "dft", "known_error": "We have no test on such magnets, and in our tests on four magnetic dioxides of actinides HSE06 missed the measured gap by 0.3 eV on average."}, "notes": ["The least direct gap is taken within one spin.", "HSE06's band edges were sought on its k-mesh, at points where the ground state's bands lie at or near their edges, and where its own levels pointed to a narrower gap. So a place that symmetry doesn't fix is usually taken from those bands, and is only rough.", "That is with the moments along c, and is only an estimate, since a magnet's band edges may be other states in the two methods.", "Coordinates of k are in the reciprocal axes of the conventional cell.", "The remaining notes are on the crystal's structure and ground state.", "Nearly all the compounds of Cm from which the hull is built are copies of like elements' compounds, so a missing competing phase is likelier than usual.", "A partly filled 5f shell has several states in r²SCAN, and a calculation can end in one that is up to 0.1 eV per atom above the lowest, with another gap and another ranking of the magnetic orders. An order of the 5f electrons can distort a crystal far more here than it really does: in our tests it strained a cubic one by 3.5%.", "The ground state's moments on curium are the spins alone, without the orbital moments that spin–orbit coupling brings. The real moments on curium, and their order, may be quite different, or they may vanish.", "r²SCAN puts the filled 5f levels of curium too high and the empty ones too low, so the real gap may be much wider than r²SCAN's, as it was by 1.5 to 2 eV in our tests of three dioxides.", "r²SCAN can choose the wrong magnetic order, or give one to a crystal that really has none."], "caution": "The crystal's structure or ground state is in some doubt; see the notes after the results.", "values": {"band_gap_eV": 1.32, "gap_type": "indirect", "valence_top_at": "Γ", "conduction_bottom_at": "near k = (−0.02, 0.39, 0.53)", "least_direct_gap_eV": 1.44, "least_direct_gap_at": "zone-boundary point k = (0, 0.5, 0.5)", "band_gap_with_spin_orbit_eV": 1.36}, "structure": {"cell": {"a": 5.559, "b": 5.583, "c": 6.041, "alpha": 62.86, "beta": 89.42, "gamma": 61.21}, "sites": [["Li", "1a", 0, 0, 0], ["Li", "1a", 0.0106, 0.4649, 0.716], ["Li", "1a", 0.138, 0.4107, 0.3002], ["Li", "1a", 0.2423, 0.8532, 0.7174], ["Li", "1a", 0.4299, 0.2905, 0.001], ["Li", "1a", 0.643, 0.084, 0.7061], ["Li", "1a", 0.7378, 0.5518, 0.9972], ["Cm", "1a", 0.5094, 0.7035, 0.3614], ["O", "1a", 0.1286, 0.216, 0.0965], ["O", "1a", 0.3126, 0.5152, 0.6233], ["O", "1a", 0.3837, 0.5926, 0.1061], ["O", "1a", 0.594, 0.8238, 0.6209], ["O", "1a", 0.7412, 0.8462, 0.1004], ["O", "1a", 0.9082, 0.2343, 0.6209]], "relaxed_in": "r²SCAN", "starting_structure": "a guess, made by putting other elements into another crystal's structure, with its cell estimated from like compounds, by learned potentials and a fit to DFT's volumes"}, "ground_state": {"method": "r²SCAN", "program": "dft", "energy_above_hull_meV_per_atom": 51, "band_gap_eV": 0.28, "band_gap_with_spin_orbit_eV": 0.32, "magnetic_order": "ferromagnetic"}, "notes_on_the_results": {"notes": ["Both edges belong to the majority spin.", "The gap with spin–orbit coupling is HSE06's, plus the 0.04 eV that the coupling adds to the gap in r²SCAN on this structure.", "The coupling changes the ground state's gap by at most a third, and on average narrows its direct gaps by under a third of the least one, so the bands are taken not to be inverted by it.", "The remaining notes are on the crystal's structure and ground state.", "The crystal's relaxation began in space group R3 with 14 atoms in the primitive cell, and didn't keep that symmetry."]}, "run_times": {"this_property": ["HSE06 single point with band energies (14 atoms, 60 k-points, bands at 8 k-points, spin-polarised): 7.5 min on 16 vCPUs (Intel Xeon).", "PBEsol+U single point, 6 runs (14 atoms, 3×3×3 k-mesh, spin-polarised): 16 to 20 s each on 4 vCPUs (Intel Xeon), summing to 1.8 min.", "PBEsol+U search for the lowest filling of the orbitals (14 atoms, 3×3×3 k-mesh, spin-polarised, light settings): 18 s on 4 vCPUs (Intel Xeon).", "HSE06 single point (14 atoms, 60 k-points, spin-polarised): 2.9 min on 16 vCPUs (AMD EPYC).", "Together these used 2.9 vCPU-hours."]}}